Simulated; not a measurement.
{"formula": "CaFe2Sb2(PO4)6", "space_group": "R-3", "property": "surface energy and band edges", "of": {"face": "(0 0 0 1)", "termination": "Fe, with 3 O at 1.03 Å beneath it as cut"}, "method": {"name": "r²SCAN+U (U = 2.5 eV on Fe) on a slab, with HSE06 for the band edges that are marked so", "program": "dft", "known_error": "Magnets with a gap are untested, and on ten faces of other crystals ionisation energies were on average 0.8 eV too low in r²SCAN and 0.4 eV off in HSE06, and up to 1.7 and 1.1 too low. No slab in those tests had a U."}, "notes": ["The slab was started in the crystal's magnetic order, and no other was tried at the face.", "The band edges are the crystal's own, and leave out the face's states in the gap.", "The moments are sizes, for each element's outermost atoms, however deep those lie. Each is within a sphere whose radius is about 0.4 of its atom's shortest bond, so a change in that bond at the face changes the value by that alone.", "The cut isn't flat, but goes round some atoms.", "The cut breaks 10.1 Fe–O (2.07 Å) bonds per nm², for the two new faces together.", "With a U, the d or f electrons at a face may have several states, and no other was sought.", "The slab is bare and stoichiometric. A learned potential (PET-OMat) chose its cut and starting positions, from which r²SCAN+U relaxed it, with its middle held. A reconstruction may have been missed.", "The values leave out spin–orbit coupling.", "The remaining notes are on the crystal's structure and ground state.", "In our tests on oxides, the gap in r²SCAN with a U missed measured ones by 0.5 eV on average, and was about as often too wide as too narrow.", "r²SCAN+U can choose the wrong magnetic order, or give one to a crystal that really has none."], "caution": "Some of these results are doubtful; see the notes after them.", "values": {"surface_energy_J_per_m2": 0.85, "ionisation_energy_eV": 8.47, "electron_affinity_eV": 5.21, "ionisation_energy_hse06_eV": 9.31, "electron_affinity_hse06_eV": 4.88, "gap_at_face_eV": 2.24, "filled_surface_states_above_valence_top_eV": 0.2, "empty_surface_states_below_conduction_bottom_eV": 0.82, "tensile_surface_stress_averaged_over_directions_N_per_m": -1.0, "outer_atoms_move_out_from_slab_middle_A": {"Fe": -1.33}, "moment_within_spheres_of_topmost_atoms_μB": {"Fe": 3.8}, "their_moment_within_spheres_in_the_crystal_μB": {"Fe": 4.05}}, "structure": {"cell": {"a": 8.283, "c": 22.412}, "sites": [["Ca", "3a", 0, 0, 0], ["Fe", "6c", 0, 0, 0.147], ["Sb", "6c", 0, 0, 0.351], ["P", "18f", 0.0028, 0.2924, 0.7498], ["O", "18f", 0.0087, 0.8055, 0.1928], ["O", "18f", 0.0337, 0.1985, 0.0843], ["O", "18f", 0.0828, 0.2255, 0.6978], ["O", "18f", 0.0873, 0.2219, 0.4008]], "relaxed_in": "r²SCAN+U (U = 2.5 eV on Fe)", "starting_structure": "a calculated one from the Materials Project", "slab": {"atoms": 105, "thickness_A": 22.4, "surface_cell": {"a": 8.28, "b": 8.28, "gamma": 120.0}}}, "ground_state": {"method": "r²SCAN+U", "program": "dft", "energy_above_hull_meV_per_atom": 0, "magnetic_order": "antiferromagnetic"}, "notes_on_the_results": {"notes": ["Relaxing moves Fe atoms by up to 1.3 Å, so the values are of a face that has rearranged, and may no longer end as it was cut."]}, "run_times": {"this_property": ["The learned potential PET-OMat, first guess at the structure, which DFT may not use (35 atoms): 20 s on 4 vCPUs (AMD EPYC).", "The learned potential PET-OMat, screening and relaxations of candidate slabs, 6 runs: from 7 s (at most 96 atoms) to 22 min (at most 200 atoms, 12 faces) on 16 vCPUs (AMD EPYC), summing to 43 min.", "r²SCAN+U relaxation in a fixed cell, 6 runs (spin-polarised, cell with vacuum): from 73 s (70 atoms, 4 k-points, 10 steps) to 16 min (175 atoms, 6 k-points, 11 steps) on 16 vCPUs, summing to 35 min.", "r²SCAN+U single point, 3 runs (spin-polarised): from 1.8 min (70 atoms, 9 k-points, cell with vacuum) to 2.8 min (35 atoms, 96 k-points) on 4 vCPUs, summing to 6.8 min.", "r²SCAN+U single point, 15 runs (spin-polarised): from 34 s (70 atoms, 4 k-points, cell with vacuum) to 27 min (105 atoms, 49 k-points, cell with vacuum) on 16 vCPUs, summing to 78 min.", "r²SCAN+U single point with band energies, 3 runs (spin-polarised, cell with vacuum): from 2.4 min (105 atoms, 9 k-points, bands at 8 k-points) to 27 min (175 atoms, 12 k-points, bands at 17 k-points) on 16 vCPUs (Intel Xeon), summing to 39 min.", "r²SCAN+U single point with band energies (35 atoms, 16 k-points, bands at 1 k-point, spin-polarised): 51 s on 4 vCPUs (Intel Xeon).", "HSE06 single point with band energies (35 atoms, 16 k-points, bands at 1 k-point, spin-polarised): 1.8 min on 16 vCPUs (Intel Xeon).", "HSE06 single point, 3 runs (4 k-points, spin-polarised, cell with vacuum): from 3.8 min (70 atoms) to 12 min (105 atoms) on 16 vCPUs (Intel Xeon), summing to 22 min.", "Together these used 59 vCPU-hours.", "These runs were for 4 cuts of its faces together."]}}